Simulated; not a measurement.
{"property": "formation energy and charge levels of a defect in a 2D semiconductor or insulator", "host": "monolayer h-BN (honeycomb)", "formula": "BN", "defect": "Nb on a site of B beside O on a site of N", "symbol": "Nb_B–O_N", "series": ["Atoms on a site of B, beside O on a site of N, in monolayer h-BN, with what is put in changing", "Monolayers with Nb on the site of a cation beside O on the site of an anion, with the host changing"], "method": "Plane-wave PAW DFT in our DFT code, on a free-standing monolayer that repeats only in its plane, with no symmetry and no vibrations. r²SCAN+rVV10 made 84 rough relaxations in a cell of 50 sites at one k-point, from different sites, remade bonds, random moves and net spins, and from the lowest neutral shapes among 120 relaxations in a learned potential. The search had no starts from the learned potential PET-MAD. In 3,051 other cases its starts gave a neutral form over 0.1 eV (4% of a typical gap) below the other first starts' in 1.0%, and such a form of another defect in 2.4%. That test covered only neutral states. r²SCAN+rVV10 relaxed the lowest few at each charge in the main cell of 162 sites at Γ, and HSE06, which has no dispersion here, relaxed the lowest few of those, and each charge's shape at the next. r²SCAN+rVV10 also tried HSE06's lowest. rev-vdW-DF2 relaxed only r²SCAN+rVV10's lowest, or failing that HSE06's. Each of these three functionals has its own lattice, which is held. Forces were brought under 0.025 eV/Å. The charges from −2 to +2 were tried. The screened hybrid is a single point on HSE06's structure. It is r²SCAN with a share of exact exchange that follows the sheet's calculated screening, from 18% at short range to 100% at long range. Spin–orbit coupling is only in the values that name it, which are single points with any moment along the normal. Each listed charge's lowest state in the main cell was tested by our DFT code's search for lower electronic states. A charged cell is corrected to a lone defect by our own form of the dielectric-slab correction (after Komsa and others, Phys. Rev. X 4, 031044), with r²SCAN+rVV10's static polarisabilities and the far atoms' potentials.", "lab_check_and_known_error": "This kind missed its lab check for levels, sites and ionisation energies, and passed it for the type of doping. The levels were measured by tunnelling in Mo and W dichalcogenides on substrates, while these sheets are free, and are themselves uncertain by 0.1 to 0.35 eV. With spin–orbit shifts added, HSE06's one-electron levels missed 21 measured depths by 0.30 eV on average (14% of the gap, against a mark of 10%), mostly by being shallower, and ordered 87% of clearly different pairs rightly. Its charge transition levels missed 12 by 0.29 eV (15%), the screened hybrid's by 0.27 (14%), and both ordered only 55% rightly. HSE06 had the measured type of doping in 24 of 26 cases, and the site, shape or spin in 10 of 14, some of them measured on thicker crystals, and two hosts' ionisation energies missed by 3% on average. Before doubtful measurements were set aside those were 25 of 29, 10 of 15 and, for three hosts, 6%. No formation energy was checked against a measurement. In r²SCAN+rVV10, and mostly in Mo and W dichalcogenides, a cell about twice as large moved formation energies and levels by 0.02 eV on average (under 1% of the mean energy or gap), though a shallow carrier's can move by 0.2. In that functional VASP repeated 49 formation energies to 0.02 eV on average (0.7% of their mean size), and 99 levels to under 0.01 eV (0.3% of the gap). In 59 cases from across this kind, a search with three times the starts found an HSE06 state that was over 0.1 eV lower (4% of a typical gap) at 10 of 195 charges, by up to 0.85 eV, though at none in a Mo or W dichalcogenide.", "definitions": "A defect counts as named while its guests stay near their sites and no other atom leaves its own by most of a bond. Other defects of the same atoms, such as swaps, weren't searched in full. Charge transition levels are thermodynamic, between the lowest shapes and spins found at each charge, and include the weakly screened energy of charging a sheet in vacuum. Of the band gaps, only the screened hybrid's and G₀W₀'s have that energy too, so a level just beyond another method's edge (a negative depth) can be inside a free sheet's gap. The screened hybrid's depths can be a few tenths of an eV too large, as its gap is mostly wider than G₀W₀'s and lacks spin–orbit coupling. A substrate or a dielectric would narrow the gap, and make donors and acceptors shallower. A carrier spreads over the cell if its mean weight on the outer half of the atoms is over 60% of that on all. A charge that is only such a carrier isn't counted, and a method that doesn't hold a charge has no value for its levels. A defect that is positive at mid-gap acts as a donor, and one that is negative as an acceptor, while a neutral one may still be a deep trap. There two charges are given where a level lies within 0.1 eV, and a neutral defect's spread carrier counts as given up. The screening length is 2π times the in-plane polarisability. One-electron levels are Kohn–Sham eigenvalues above that method's valence band, aligned by the far atoms with no charge correction. They're among the ten bands on either side of the last filled one, less those that spread over the cell. Without spin or spin–orbit coupling each holds two electrons. HSE06's solid reservoirs have r²SCAN+rVV10's cells, which are scaled to its own minimum unless they hold layers, chains or molecules. In a limit that is rich in one of the host's elements, the monolayer sets the other's, and no further compound is considered. A method in which the monolayer is unstable against its elements has no such limits. Heights count from the bent sheet, and nearest atoms are in Å from the defect's middle, with z along the normal. Moments are Hirshfeld's. A small v is a vacancy.", "notes": ["In HSE06 at the charge -1 the O is bonded only to the Nb, so the pair's name fits poorly there.", "The bottom of this sheet's conduction band is a weakly bound state near the vacuum level, so depths from it are less sure.", "Nb_B–O_N(+2) bends or strains the whole cell, so its energy depends on the cell's size.", "Nb_B–O_N(+1) bends or strains the whole cell, so its energy depends on the cell's size.", "Nb_B–O_N(-1) bends or strains the whole cell, so its energy depends on the cell's size.", "At the charge -2, r²SCAN+rVV10 didn't hold a further electron at the defect.", "In the screened hybrid the charge +2 is stable over less than 0.15 eV, which is within the method's error."], "host_values": {"lattice_constants_Å": {"HSE06": [2.495], "r²SCAN+rVV10": [2.499], "rev-vdW-DF2": [2.509]}, "bonds_in_HSE06_Å": {"B–N": [1.44]}, "band_gap_eV": {"HSE06": 5.67, "screened hybrid": 7.72, "r²SCAN+rVV10": 5.21, "rev-vdW-DF2": 4.36, "r²SCAN+rVV10 with spin–orbit coupling": 5.21, "G₀W₀ from r²SCAN, on HSE06's structure": 7.34}, "valence_band_from_the_vacuum_eV": {"HSE06": -6.57, "screened hybrid": -7.85, "r²SCAN+rVV10": -6.04, "rev-vdW-DF2": -5.97, "r²SCAN+rVV10 with spin–orbit coupling": -6.04}, "static_screening_length_in_r²SCAN+rVV10_Å": 8.6, "formation_energy_eV_per_formula_unit": {"HSE06": -2.67, "r²SCAN+rVV10": -2.69, "rev-vdW-DF2": -2.55}}, "formation_energy_when_neutral_eV": {"caution": "Some of these results are doubtful; see the notes after them.", "from bcc Nb, O₂ gas, α-B and N₂ gas": {"HSE06": 4.45, "r²SCAN+rVV10": 4.56, "rev-vdW-DF2": 4.87}, "on the two limits": "They are lower bounds, since a guest's own compounds with the host's elements may form first, which can raise them by several eV.", "B-rich, with Nb from bcc Nb and O from O₂ gas": {"HSE06": 1.78, "r²SCAN+rVV10": 1.87, "rev-vdW-DF2": 2.32}, "N-rich, with Nb from bcc Nb and O from O₂ gas": {"HSE06": 1.78, "r²SCAN+rVV10": 1.87, "rev-vdW-DF2": 2.32}, "notes_on_the_results": {"caution": ["The defect bends or strains the whole cell, so its energies depend on the cell's size, and a substrate would change them."]}}, "energy_to_part_it_into_its_two_neutral_defects_eV": {"HSE06": 3.04, "r²SCAN+rVV10": 2.88, "rev-vdW-DF2": 2.69}, "charge_with_the_Fermi_level_at_mid_gap": {"HSE06": "0", "screened hybrid": "0", "r²SCAN+rVV10": "0", "rev-vdW-DF2": "0"}, "charges_stable_within_the_gap": {"HSE06": [1, 0, -1], "screened hybrid": [2, 1, 0, -1]}, "charge_transition_levels": [{"transition": "(+2/+1)", "from_the_vacuum_eV": {"HSE06": -7.59, "screened hybrid": -7.8, "r²SCAN+rVV10": -7.43, "rev-vdW-DF2": -7.32, "r²SCAN+rVV10 with spin–orbit coupling": -7.43}, "above_the_valence_band_eV": {"HSE06": -1.02, "screened hybrid": 0.05, "r²SCAN+rVV10": -1.39, "rev-vdW-DF2": -1.35, "r²SCAN+rVV10 with spin–orbit coupling": -1.39}, "below_the_conduction_band_eV": {"HSE06": 6.69, "screened hybrid": 7.67, "r²SCAN+rVV10": 6.6, "rev-vdW-DF2": 5.71, "r²SCAN+rVV10 with spin–orbit coupling": 6.6}}, {"transition": "(+1/0)", "from_the_vacuum_eV": {"HSE06": -4.53, "screened hybrid": -4.68, "r²SCAN+rVV10": -4.56, "rev-vdW-DF2": -4.61, "r²SCAN+rVV10 with spin–orbit coupling": -4.56}, "above_the_valence_band_eV": {"HSE06": 2.04, "screened hybrid": 3.17, "r²SCAN+rVV10": 1.48, "rev-vdW-DF2": 1.36, "r²SCAN+rVV10 with spin–orbit coupling": 1.48}, "below_the_conduction_band_eV": {"HSE06": 3.63, "screened hybrid": 4.55, "r²SCAN+rVV10": 3.72, "rev-vdW-DF2": 3.0, "r²SCAN+rVV10 with spin–orbit coupling": 3.72}}, {"transition": "(0/-1)", "from_the_vacuum_eV": {"HSE06": -2.31, "screened hybrid": -2.04, "r²SCAN+rVV10": -2.35, "rev-vdW-DF2": -3.07, "r²SCAN+rVV10 with spin–orbit coupling": -2.35}, "above_the_valence_band_eV": {"HSE06": 4.25, "screened hybrid": 5.8, "r²SCAN+rVV10": 3.69, "rev-vdW-DF2": 2.9, "r²SCAN+rVV10 with spin–orbit coupling": 3.69}, "below_the_conduction_band_eV": {"HSE06": 1.42, "screened hybrid": 1.92, "r²SCAN+rVV10": 1.51, "rev-vdW-DF2": 1.46, "r²SCAN+rVV10 with spin–orbit coupling": 1.52}}], "agreement_of_the_methods": "HSE06, r²SCAN+rVV10 and rev-vdW-DF2 agree on the sign of the formation energy from the elements, and span 0.42 eV, or 9% of the largest. HSE06, screened hybrid, r²SCAN+rVV10 and rev-vdW-DF2 agree on its charge at mid-gap. From the vacuum, the 4 functionals' (+2/+1) levels span 0.48 eV, or 8% of HSE06's gap. From the vacuum, the 4 functionals' (+1/0) levels span 0.15 eV, or 3% of HSE06's gap. From the vacuum, the 4 functionals' (0/-1) levels span 1.03 eV, or 18% of HSE06's gap.", "states": [{"charge": 2, "method": "HSE06", "net_spin_μB": 1, "structure": "One Nb lies 1.25 Å along the normal and 0.07 Å sideways from a site of B, with 2 N at 1.85 Å, 1 O at 2.05 Å and 4 B at 2.85 (×2) and 2.90 (×2) Å. One O lies 0.29 Å along the normal and 0.19 Å sideways from a site of N, with 2 B at 1.46 Å and 1 Nb at 2.05 Å. The two sites are 1.44 Å apart. The sheet bends by 0.8 Å across the cell. The Nb and the O are 2.05 Å apart.", "largest_moments_μB": ["Nb 0.95"], "Bader_charges_e": ["Nb +2.09", "O -1.55"], "one_electron_levels_in_the_gap_eV": {"HSE06": ["1.16 (×2): up, empty, 68% on Nb, 20% on N, 8% on B", "2.48: up, empty, 65% on Nb, 20% on N, 8% on B, 7% on O", "3.11: up, empty, 55% on Nb, 23% on N, 16% on B, 6% on O", "3.18: up, empty, 58% on Nb, 30% on N, 11% on B", "4.69: up, empty, 72% on B, 25% on N", "4.76: up, empty, 71% on B, 23% on N, 5% on O", "5.04: up, empty, 70% on B, 28% on N", "5.46: up, empty, 64% on B, 30% on N", "5.49: up, empty, 53% on B, 31% on N, 10% on Nb, 5% on O", "1.64: down, empty, 66% on Nb, 20% on N, 10% on B", "1.78: down, empty, 77% on Nb, 15% on N, 6% on B", "2.06: down, empty, 77% on Nb, 10% on N, 7% on O, 6% on B", "2.83: down, empty, 64% on Nb, 20% on N, 10% on B, 7% on O", "3.40: down, empty, 53% on Nb, 23% on N, 17% on B, 7% on O", "3.44: down, empty, 58% on Nb, 29% on N, 11% on B", "4.70: down, empty, 72% on B, 25% on N", "4.78: down, empty, 71% on B, 23% on N, 5% on O", "5.04: down, empty, 70% on B, 28% on N", "5.47: down, empty, 72% on B, 26% on N"], "r²SCAN+rVV10 with spin–orbit coupling": ["0.29: empty", "0.42: empty", "0.88: empty", "1.20: empty", "1.42: empty", "1.79: empty", "2.10: empty", "2.48: empty", "2.52: empty", "2.83: empty", "2.87: empty", "3.98 (×2): empty", "4.06 (×2): empty", "4.32 (×2): empty", "4.73 (×2): empty", "4.88: empty"]}, "charge_correction_eV": 3.76, "nearest_atoms": ["Nb 0.00 -0.59 1.98", "O 0.00 1.11 0.84", "B -1.29 1.73 0.57", "B 1.29 1.73 0.57", "N 1.40 -1.33 1.03", "N -1.40 -1.33 1.03", "N -1.25 3.11 0.35", "N 1.25 3.11 0.35", "N 2.48 0.93 0.60", "N -2.48 0.92 0.61", "B 2.58 -0.52 0.66", "B -2.58 -0.52 0.67", "B 1.29 -2.77 0.68", "B -1.29 -2.77 0.68", "B 0.00 3.84 0.28", "N 0.00 -3.41 0.65"]}, {"charge": 1, "method": "HSE06", "net_spin_μB": 2, "structure": "One Nb lies 1.42 Å along the normal and 0.07 Å sideways from a site of B, with 2 N at 1.94 Å, 1 O at 2.13 Å and 4 B at 2.89 (×2) and 2.95 (×2) Å. One O lies 0.33 Å along the normal and 0.19 Å sideways from a site of N, with 2 B at 1.43 Å and 1 Nb at 2.13 Å. The two sites are 1.44 Å apart. The sheet bends by 0.8 Å across the cell. The Nb and the O are 2.13 Å apart.", "largest_moments_μB": ["Nb 1.76", "O 0.06"], "Bader_charges_e": ["Nb +1.74", "O -1.59"], "one_electron_levels_in_the_gap_eV": {"HSE06": ["0.36: up, filled, 80% on Nb, 9% on N, 7% on O", "0.79: up, filled, 62% on Nb, 26% on N, 8% on B", "2.58: up, empty, 82% on Nb, 10% on N, 5% on B", "3.54: up, empty, 61% on Nb, 22% on N, 13% on B, 5% on O", "4.00: up, empty, 64% on Nb, 18% on N, 13% on B, 5% on O", "4.15: up, empty, 60% on Nb, 26% on N, 12% on B", "5.46: up, empty, 74% on B, 23% on N", "5.50: up, empty, 71% on B, 23% on N, 5% on O", "3.41: down, empty, 83% on Nb, 9% on N, 5% on B", "4.01: down, empty, 78% on Nb, 10% on N, 6% on B, 6% on O", "4.18: down, empty, 68% on Nb, 15% on N, 12% on B, 5% on O", "4.27: down, empty, 54% on Nb, 22% on N, 18% on B, 6% on O", "4.50: down, empty, 62% on Nb, 19% on N, 15% on B", "4.70: down, empty, 58% on Nb, 26% on N, 14% on B", "5.48: down, empty, 74% on B, 22% on N", "5.52: down, empty, 71% on B, 23% on N, 5% on O"], "r²SCAN+rVV10 with spin–orbit coupling": ["0.53: filled", "0.93: filled", "1.78: empty", "2.65: empty", "2.87: empty", "3.25: empty", "3.36 (×2): empty", "3.43: empty", "3.56: empty", "3.72: empty", "4.09: empty", "4.71 (×2): empty", "4.76 (×2): empty", "5.10 (×2): empty", "5.12 (×2): empty"]}, "charge_correction_eV": 0.99, "nearest_atoms": ["Nb 0.00 -0.59 2.13", "O 0.00 1.11 0.85", "B -1.27 1.71 0.56", "B 1.27 1.71 0.56", "N -1.39 -1.33 1.00", "N 1.39 -1.33 1.00", "N -1.25 3.10 0.33", "N 1.25 3.10 0.33", "N 2.47 0.92 0.57", "N -2.47 0.92 0.56", "B -2.53 -0.54 0.62", "B 2.53 -0.54 0.62", "B -1.29 -2.74 0.69", "B 1.29 -2.74 0.69", "B 0.00 3.83 0.26", "N 0.00 -3.42 0.68"]}, {"charge": 0, "method": "HSE06", "net_spin_μB": 3, "structure": "One Nb lies 1.50 Å along the normal from a site of B, with 2 N at 2.00 Å, 1 O at 2.21 Å and 2 B at 2.94 Å. One O lies 0.18 Å along the normal and 0.16 Å sideways from a site of N, with 2 B at 1.41 Å and 1 Nb at 2.21 Å. The two sites are 1.44 Å apart. The sheet bends by 0.8 Å across the cell. The Nb and the O are 2.21 Å apart.", "largest_moments_μB": ["Nb 2.66", "O 0.06"], "Bader_charges_e": ["Nb +1.20", "O -1.62"], "one_electron_levels_in_the_gap_eV": {"HSE06": ["2.20: up, filled, 82% on Nb, 8% on N, 6% on O", "2.45: up, filled, 72% on Nb, 17% on N, 8% on B", "3.02: up, filled, 85% on Nb, 9% on N", "4.71: up, empty, 58% on Nb, 21% on N, 17% on B", "5.23: up, empty, 62% on Nb, 18% on N, 16% on B", "5.57: up, empty, 49% on Nb, 27% on N, 23% on B", "5.41: down, empty, 37% on Nb, 29% on B, 28% on N, 6% on O"], "r²SCAN+rVV10 with spin–orbit coupling": ["2.19: filled", "2.50: filled", "2.82: filled", "3.75: empty", "4.36: empty", "4.73: empty", "4.77: empty", "4.88: empty", "5.04: empty", "5.19: empty"]}, "nearest_atoms": ["Nb 0.00 -0.53 2.20", "O 0.00 1.06 0.66", "B -1.26 1.67 0.47", "B 1.26 1.67 0.47", "N 1.43 -1.33 1.05", "N -1.43 -1.34 1.05", "N -1.25 3.08 0.27", "N 1.25 3.08 0.27", "N 2.47 0.90 0.50", "N -2.47 0.90 0.50", "B 2.53 -0.57 0.61", "B -2.53 -0.57 0.62", "B 1.29 -2.72 0.72", "B -1.30 -2.72 0.72", "B 0.00 3.80 0.21", "N 0.00 -3.42 0.69"], "next_states_found": [{"higher_by_eV": {"HSE06": 0.13}, "net_spin_μB": 1, "structure": "One Nb lies 1.09 Å along the normal and 0.40 Å sideways from a site of B, with 1 O at 1.91 Å, 2 N at 2.00 Å and 4 B at 2.35, 2.62, 2.83 and 2.93 Å. One O lies 1.61 Å along the normal and 0.89 Å sideways from a site of N, with 1 B at 1.38 Å and 1 Nb at 1.91 Å. From it, that site's other neighbours are 1 B at 2.82 Å. The two sites are 1.44 Å apart. The sheet bends by 1.0 Å across the cell. The Nb and the O are 1.91 Å apart."}, {"higher_by_eV": {"HSE06": 0.75}, "net_spin_μB": 1, "structure": "One Nb lies 1.06 Å along the normal and 0.46 Å sideways from a site of B, with 1 O at 1.71 Å, 2 N at 2.01 Å and 4 B at 2.42 (×2) and 2.84 (×2) Å. One O lies 2.76 Å from the sheet's middle plane, leaning from its nearest atom, with 1 Nb at 1.71 Å. A site of N is empty, and around it B–B is 2.58 Å, against 2.50 Å in the perfect sheet. The two sites are 1.44 Å apart. The sheet bends by 0.7 Å across the cell. The Nb and the O are 1.71 Å apart."}]}, {"charge": -1, "method": "HSE06", "net_spin_μB": 0, "structure": "One Nb lies 1.13 Å along the normal and 0.54 Å sideways from a site of B, with 1 O at 1.73 Å, 2 N at 2.10 Å and 4 B at 2.31 (×2) and 2.92 (×2) Å. One O lies 2.83 Å from the sheet's middle plane, leaning from its nearest atom, with 1 Nb at 1.73 Å. A site of N is empty, and around it B–B is 2.67 Å, against 2.50 Å in the perfect sheet. The two sites are 1.44 Å apart. The sheet bends by 0.9 Å across the cell. The Nb and the O are 1.73 Å apart.", "Bader_charges_e": ["Nb +2.15", "O -1.08"], "one_electron_levels_in_the_gap_eV": {"HSE06": ["0.11: filled, 77% on N, 12% on B, 9% on O", "0.58: filled, 75% on N, 14% on B, 9% on O", "0.71: filled, 71% on N, 14% on B, 14% on O", "0.89: filled, 54% on B, 18% on N, 15% on Nb, 13% on O", "2.52: filled, 46% on B, 31% on Nb, 19% on N", "5.55: empty, 62% on B, 18% on N, 12% on Nb, 8% on O"], "r²SCAN+rVV10 with spin–orbit coupling": ["0.16 (×2): filled", "0.62 (×2): filled", "0.78 (×2): filled", "0.94 (×2): filled", "2.50 (×2): filled", "4.69 (×2): empty", "4.80 (×2): empty"]}, "charge_correction_eV": 0.99, "nearest_atoms": ["Nb 0.00 -0.19 1.82", "O 0.00 0.22 3.50", "B -1.34 1.39 0.80", "B 1.34 1.39 0.80", "N -1.40 -1.45 0.90", "N 1.41 -1.45 0.90", "N 1.27 2.84 0.59", "N -1.27 2.84 0.59", "B 1.29 -2.84 0.67", "B -1.28 -2.84 0.67", "N -2.58 0.71 0.48", "N 2.58 0.71 0.48", "B 2.58 -0.74 0.54", "B -2.57 -0.75 0.54", "B 0.00 3.54 0.56", "N 0.00 -3.57 0.65"], "next_states_found": [{"higher_by_eV": {"HSE06": 0.26}, "net_spin_μB": 0, "structure": "One Nb lies 1.12 Å along the normal and 0.48 Å sideways from a site of B, with 1 O at 1.90 Å, 2 N at 2.06 Å and 4 B at 2.28, 2.42, 2.88 and 2.93 Å. One O lies 1.72 Å along the normal and 1.02 Å sideways from a site of N, with 1 B at 1.40 Å and 1 Nb at 1.90 Å. From it, that site's other neighbours are 1 B at 2.88 Å. The two sites are 1.44 Å apart. The sheet bends by 1.0 Å across the cell. The Nb and the O are 1.89 Å apart."}, {"higher_by_eV": {"HSE06": 0.91}, "net_spin_μB": 4, "structure": "One Nb lies 1.64 Å along the normal and 0.19 Å sideways from a site of B, with 2 N at 2.11 Å and 1 O at 2.33 Å. One O lies 0.05 Å along the normal and 0.11 Å sideways from a site of N, with 2 B at 1.39 Å and 1 Nb at 2.33 Å. The two sites are 1.44 Å apart. The sheet bends by 0.7 Å across the cell. The Nb and the O are 2.33 Å apart."}]}], "lowest_neutral_shapes_of_the_search": [{"method": "r²SCAN+rVV10, roughly, in the small cell", "above_the_lowest_eV": 0.0, "net_spin_μB": 3, "structure": "One Nb lies 1.49 Å along the normal from a site of B, with 2 N at 2.00 Å, 1 O at 2.23 Å and 2 B at 2.95 Å. One O lies 0.09 Å along the normal and 0.13 Å sideways from a site of N, with 2 B at 1.41 Å and 1 Nb at 2.23 Å. The two sites are 1.44 Å apart. The sheet bends by 0.5 Å across the cell. The Nb and the O are 2.23 Å apart."}, {"method": "r²SCAN+rVV10, roughly, in the small cell", "above_the_lowest_eV": 0.05, "net_spin_μB": 1, "structure": "One Nb lies 1.07 Å along the normal and 0.42 Å sideways from a site of B, with 1 O at 1.92 Å, 2 N at 2.00 Å and 4 B at 2.34, 2.63, 2.77 and 2.94 Å. One O lies 1.60 Å along the normal and 0.83 Å sideways from a site of N, with 1 B at 1.38 Å and 1 Nb at 1.92 Å. From it, that site's other neighbours are 1 B at 2.81 Å. The two sites are 1.44 Å apart. The sheet bends by 0.6 Å across the cell. The Nb and the O are 1.92 Å apart."}, {"method": "r²SCAN+rVV10, roughly, in the small cell", "above_the_lowest_eV": 0.64, "net_spin_μB": 1, "structure": "One Nb lies 1.05 Å along the normal and 0.47 Å sideways from a site of B, with 1 O at 1.72 Å, 2 N at 2.02 Å and 4 B at 2.40 (×2) and 2.83 (×2) Å. One O lies 2.77 Å from the sheet's middle plane, leaning from its nearest atom, with 1 Nb at 1.72 Å. A site of N is empty, and around it B–B is 2.56 Å, against 2.50 Å in the perfect sheet. The two sites are 1.45 Å apart. The sheet bends by 0.4 Å across the cell. The Nb and the O are 1.73 Å apart."}], "run_times": ["r²SCAN+rVV10 single point in our DFT code (50 atoms): 9 s on 4 vCPUs (AMD EPYC).", "r²SCAN+rVV10 rough relaxations of the search, up to eight in turn, in our DFT code, 18 runs (50 atoms): 24 to 8,055 s each on 4 vCPUs (AMD EPYC 9755).", "relaxations with a learned potential, and not DFT (50 atoms): 14 s on one shared H100.", "r²SCAN+rVV10 single point in our DFT code, 6 runs (162 atoms): 28 to 210 s each on 16 vCPUs (AMD EPYC, AMD EPYC 9755).", "r²SCAN+rVV10 relaxation in our DFT code, 12 runs (162 atoms): 219 to 2,717 s each on 16 vCPUs (AMD EPYC 9755, Intel Xeon 6975P-C).", "HSE06 single point in our DFT code (162 atoms): 16 s on one H200.", "HSE06 relaxation in our DFT code, 8 runs (162 atoms): 14 to 34 s each on one H100.", "HSE06 search for a lower electronic state in our DFT code, 4 runs (162 atoms): 40 to 52 s each on one H100.", "r²SCAN+rVV10 search for a lower electronic state in our DFT code, 5 runs (162 atoms): 262 to 437 s each on 16 vCPUs (AMD EPYC 9755).", "screened hybrid single point in our DFT code (162 atoms): 33 s on one H200.", "screened hybrid single point with a search for a lower electronic state in our DFT code, 4 runs (162 atoms): 64 to 128 s each on one H100.", "rev-vdW-DF2 single point in our DFT code (162 atoms): 27 s on 16 vCPUs (AMD EPYC).", "rev-vdW-DF2 relaxation with a search for a lower electronic state in our DFT code, 4 runs (162 atoms): 296 to 459 s each on 16 vCPUs (AMD EPYC 9755, Intel Xeon Platinum 8488C).", "r²SCAN+rVV10 spin–orbit single point in our DFT code (162 atoms): 14 s on one H200.", "r²SCAN+rVV10 spin–orbit single point with a search for a lower electronic state in our DFT code, 4 runs (162 atoms): 17 to 47 s each on one H100."]}